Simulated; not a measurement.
{"formula": "Ba3Te2O9", "space_group": "P6_3/mmc", "property": "point defect", "of": {"defect": "interstitial H"}, "method": {"name": "r²SCAN supercell at one k-point, searched from several starting structures in PBEsol, corrected for its size, and set against HSE06's band edges", "program": "VASP 6.6.1, with our DFT code for the band edges and the permittivity, and pydefect 0.10.1 for the correction", "known_error": "This sort of defect wasn't checked systematically, but donors' levels deeper than 0.1 eV were 0.4 eV from measured ones on average, and anion vacancies' 0.6 eV; formation energies were 0.5 eV off for Schottky and Frenkel pairs, nearly all in halides, and a like calculation of neutral oxygen vacancies was 0.8 eV off."}, "notes": ["Charges from +1 to −1 were calculated, in a supercell of 84 atoms whose images lie 10.2 Å apart. There, at one mean-value k-point, away from Γ, VASP relaxed twelve defect structures with PBEsol, and then, with r²SCAN, the best at each charge that the defect held. A relaxation stops, often at its first step in the second functional, once it is predicted to gain under 4 meV more in the first or 8 meV in the second, and that gain is counted. One that runs out of steps may have up to 50 meV left. The size correction (after Kumagai and Oba) uses a static permittivity of 15.2 to 17.3 by axis.", "Only its likeliest places were calculated, so a lower one may have been missed. Only the nearest neighbours are listed, so longer bonds may be left out. HSE06 often makes so wide a gap too narrow, by a few tenths of an eV or, in the widest, by over 2 eV, so levels may lie further from one edge or both than is given, and one just inside the true gap may be missed. The edges' error also passes into the formation energies of charged states, and of those with a shallow or localised carrier.", "The remaining notes are on the crystal's structure and ground state.", "The gap in r²SCAN is typically 20 to 30% too narrow, by our tests."], "caution": "Some of these results are doubtful; see the notes after them.", "values": {"host_band_gap_eV": 4.49, "stable_charges": [1, -1], "transition_levels": [{"charges": "+1/-1", "above_valence_band_eV": 3.25, "below_conduction_band_eV": 1.24}], "formation_energy_with_fermi_level_at_valence_band_top_eV": {"+1": -1.93, "0": 1.59, "-1": 4.57}, "formation_energy_with_fermi_level_in_mid_gap_eV": 0.32, "growth_for_these_energies": {"favours_the_defect": "most", "chemical_potentials_from_elements_at_0_K_eV": {"H": -0.97}, "in_equilibrium_with": ["solid Ba₃TeO₆ (structure by analogy)", "solid BaTeO₃·H₂O from OQMD"]}, "capture_of_a_carrier": {"charge_before": -1, "captures": "hole", "zero_phonon_line_eV": 2.98, "relaxation_energy_eV": 1.01, "mean_phonon_energy_meV": 55, "huang_rhys_factor": 18.3, "classical_barrier_to_nonradiative_capture_eV": 0.96, "emission_peak_if_radiative_eV": 1.97, "emission_width_at_300_K_eV": 0.63}}, "structure": {"cell": {"a": 5.88, "c": 14.359}, "sites": [["Ba", "2c", "1/3", "2/3", 0.25], ["Ba", "4f", "1/3", "2/3", 0.5608], ["Te", "4e", 0, 0, 0.1495], ["O", "6h", 0.8572, 0.7144, 0.25], ["O", "12k", 0.1634, 0.3268, 0.0911]], "relaxed_in": "r²SCAN", "starting_structure": "a measured one from the Crystallography Open Database"}, "ground_state": {"method": "r²SCAN", "program": "our DFT code", "energy_above_hull_meV_per_atom": 0, "magnetic_order": "none"}, "notes_on_the_results": {"notes": ["Aligned by the mean electrostatic potential, HSE06's valence-band top lies 0.84 eV below r²SCAN's, and its conduction-band bottom 0.31 eV above r²SCAN's, whose gap is 3.34 eV with the supercell's settings. These values leave out spin–orbit coupling, which hardly changes the ground state's gap. Unless it is said below, a deep level stays put while those edges move, so its depth changes by that edge's shift.", "The level (+1/−1) takes more than one electron at once (negative U), and there the charge 0 lies 0.27 eV higher.", "At a charge of +1, it has 1 O at 1.00 Å. At a charge of −1, it has 1 O at 1.03 Å.", "From H₂ gas at 1000 K and 1 bar, whatever else that would form, H⁺ costs −2.18 eV with the Fermi level at the valence-band top.", "At a charge of −1 the defect can capture a hole from the valence-band top, which frees 2.98 eV. The atoms then move, by 3.0 amu^½ Å in mass-weighted distance, and give 1.01 eV to phonons, so the emission peaks at 1.97 eV. Of that relaxation, 0.20 eV is the correction for the cell's size, mostly for the ions' polarisation beyond it. The motion and its forces are only those within the cell. By the forces that set off that motion, the phonons' mean energy is 55 meV, and so the Huang–Rhys factor is 18. That makes the band 0.56 eV wide at half its height in the cold, and 0.63 eV at 300 K. The two states' parabolas cross 0.96 eV up, which is the classical barrier to capture without light. Any error in HSE06's gap passes into these energies. This capture is at the level (0/−1), 2.98 eV above the valence-band top and 1.51 eV below the conduction-band bottom. That isn't among the levels above, since the state at a charge of 0 misses being stable by 0.27 eV where it comes nearest. In that state, with one unpaired electron and 76% of the atoms' spin on one Te and four O, it has 1 O at 1.04 Å. Stiff modes rule the phonons' mean energy, so the Huang–Rhys factor is a lower bound. The hole is taken from its band's edge, though by this method it first traps itself in this crystal, by 0.62 eV, which would lower the zero-phonon line by as much. In our tests in GaN, this method's emission peaks were 0.15 to 0.9 eV too low.", "Not every starting structure settled in the search for a distortion that traps an electron at a charge of +1, so a lower state at a charge of 0 may have been missed. In r²SCAN the lowest state at a charge of −1 came from the proton's own structure, and lies 0.39 eV below the best from the other starting structures. From +1 to that state the H stays bonded to O, and one Te–O bond lengthens from 2.09 to 2.74 Å.", "These further numbers aren't settled. At a charge of 0 the search for a trapped electron found one that is bound by 1.64 eV, but without the electron that structure relaxes in PBEsol to 0.13 eV below the counted one at +1. The distortion that traps the electron costs 1.59 eV, so that its light would peak at 1.26 eV.", "H is bonded at −1 as it is at +1, so it isn't a hydride there, and the two electrons are on the host.", "H₂ and O₂ are taken as no richer than at 1000 K and 1 bar, and all else is at 0 K. Steam and hydrogen's other gaseous compounds are counted only as solids at 0 K, so in a crystal that hydrogen reduces easily the true formation energy is higher. With the Fermi level less than 1.93 eV above the valence-band top its energy is below zero, so it would form until it had pushed the Fermi level back."]}, "run_times": {"this_property": ["Our DFT code, HSE06 single point with band energies (28 atoms, 32 k-points, bands at 1 k-point): 1.8 min on 16 vCPUs (AMD EPYC).", "Our DFT code, r²SCAN single point with band energies (28 atoms, 50 k-points, bands at 4 k-points): 19 s on 4 vCPUs (AMD EPYC).", "Our DFT code, r²SCAN DFPT Γ-point phonons, permittivity and Born charges with their ground state (28 atoms, 32 k-points, further k-points of its own for the field's response): 91 s on 16 vCPUs (AMD EPYC).", "pydefect, finite-size charge corrections, 19 runs: 2 to 4 s each on 4 vCPUs, summing to 51 s.", "Its runs, timed or not, include those on the perfect crystal, and any on an element, but not those behind its hull of competing phases."]}}